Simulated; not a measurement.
{"formula": "BiAlAsO6", "space_group": "P-31c", "property": "Seebeck coefficient against doping and temperature", "of": {"carriers": "electrons"}, "method": {"name": "Boltzmann equation at a constant relaxation time, on r²SCAN's bands with spin–orbit coupling", "program": "The DFT code and BoltzTraP2 26.3.1", "known_error": "In our tests on six undoped semimetals at 300 K, it had the wrong sign in four, and missed the measured coefficients by 9 to 177 μV/K. In later tests with the DFT code on ScAs and WSi₂, whose bands overlap by over 1 eV, it had the right signs, and missed their small coefficients by up to 7 μV/K. Our only test on a doped crystal whose bands overlap by over 0.1 eV in r²SCAN was Cu₃SbSe₄, which is really a semiconductor, and there it missed measured coefficients by up to 340 μV/K."}, "notes": ["BoltzTraP2 interpolated the bands from 715 k-points that symmetry leaves distinct, and misses further points near the edges by about 8 meV.", "Each mass is that of one parabolic band with as many electrons and the same conductivity or Seebeck coefficient. Those are of the electrons alone, and count the undoped crystal's own among them.", "The values without an axis are for grains of all orientations side by side.", "While one sign of carrier conducts, the coefficient depends on how the relaxation time changes with energy, and not on its length. The second set of values has scattering in proportion to the density of states, which in doped crystals missed measurements by more, nearly always falling short, and sometimes had the wrong sign. Among undoped semimetals it had the measured sign in CoSi, NbP, NbAs, TaAs and ScAs, but on r²SCAN's bands not in Fe₂VAl.", "Doping only moves the Fermi level in the static crystal's bands, which is crude at 10²¹ per cm³. Phonon drag and polarons are left out, and whether the crystal can be so doped or so heated isn't calculated."], "caution": "Some of these results are doubtful; see the notes after them.", "structure": {"cell": {"a": 4.932, "c": 9.418}, "sites": [["Bi", "2b", 0, 0, 0], ["Al", "2c", "1/3", "2/3", 0.25], ["As", "2d", "2/3", "1/3", 0.25], ["O", "12i", 0.0086, 0.3755, 0.6428]], "relaxed_in": "r²SCAN", "starting_structure": "a calculated one from the Alexandria database"}, "values": {"net_doping_per_cm3": [1e+18, 1e+19, 1e+20, 1e+21], "seebeck_coefficient_microvolt_per_K": {"300 K": [3, 2, -1, -25], "600 K": [6, 6, 5, -7], "900 K": [12, 12, 12, 9]}, "seebeck_coefficient_with_scattering_by_density_of_states_microvolt_per_K": {"300 K": [4, 3, 0, -24], "600 K": [12, 12, 10, -5], "900 K": [27, 27, 26, 17]}, "seebeck_coefficient_by_axis_microvolt_per_K": {"a": {"300 K": [-1, -1, -5, -28], "600 K": [4, 4, 2, -9], "900 K": [11, 11, 11, 8]}, "c": {"300 K": [6, 6, 3, -22], "600 K": [9, 9, 7, -4], "900 K": [14, 14, 13, 11]}}, "conductivity_over_relaxation_time_1e18_per_ohm_m_s": {"300 K": [110, 110, 110, 130], "600 K": [130, 130, 130, 140], "900 K": [140, 140, 140, 140]}, "conductivity_over_relaxation_time_by_axis_1e18_per_ohm_m_s": {"a": {"300 K": [87, 87, 87, 100], "600 K": [100, 100, 100, 110], "900 K": [110, 110, 110, 110]}, "c": {"300 K": [170, 170, 170, 180], "600 K": [190, 190, 190, 190], "900 K": [200, 200, 200, 200]}}, "undoped_seebeck_coefficient_microvolt_per_K": {"300 K": 3, "600 K": 6, "900 K": 12}, "undoped_seebeck_coefficient_with_scattering_by_density_of_states_microvolt_per_K": {"300 K": 4, "600 K": 12, "900 K": 27}, "undoped_seebeck_coefficient_by_axis_microvolt_per_K": {"a": {"300 K": -1, "600 K": 4, "900 K": 11}, "c": {"300 K": 6, "600 K": 9, "900 K": 14}}, "undoped_conductivity_over_relaxation_time_1e18_per_ohm_m_s": {"300 K": 110, "600 K": 130, "900 K": 140}, "undoped_conductivity_over_relaxation_time_by_axis_1e18_per_ohm_m_s": {"a": {"300 K": 87, "600 K": 100, "900 K": 110}, "c": {"300 K": 170, "600 K": 190, "900 K": 200}}, "undoped_carriers_of_each_sign_per_cm3": {"300 K": 5.1e+20, "600 K": 8e+20, "900 K": 1.1e+21}, "fermi_level_above_the_conduction_band_bottom_eV": {"300 K": [0.26, 0.26, 0.26, 0.31], "600 K": [0.25, 0.26, 0.26, 0.3], "900 K": [0.25, 0.25, 0.26, 0.3]}, "conductivity_mass_in_electron_masses": {"300 K": [0.23, 0.23, 0.23, 0.29], "600 K": [0.32, 0.32, 0.33, 0.38], "900 K": [0.44, 0.44, 0.45, 0.51]}, "seebeck_mass_in_electron_masses": {"300 K": [2.2, 2.2, 2.2, 2.2], "600 K": [1.8, 1.8, 1.8, 1.6], "900 K": [1.4, 1.4, 1.4, 1.2]}, "highest_power_factor_over_relaxation_time_1e10_W_per_m_K2_s": {"300 K": 8.1, "600 K": 0.59}, "doping_at_that_power_factor_per_cm3": {"300 K": 1e+21, "600 K": 1e+21}, "seebeck_coefficient_at_that_power_factor_microvolt_per_K": {"300 K": -25, "600 K": -7}, "overlap_of_these_bands_eV": 0.3}, "ground_state": {"method": "r²SCAN", "program": "dft", "energy_above_hull_meV_per_atom": 74, "magnetic_order": "none"}, "notes_on_the_results": {"notes": ["The undoped crystal's own electrons and holes change the coefficient by 10 μV/K or more up to 10²¹ per cm³ at 300 K, up to 10²¹ at 600 K and up to 10²¹ at 900 K, and the second set's often at heavier doping and lower temperature too. Those values, of which some even have their sign reversed, hang on the overlap, and on giving electrons and holes the same relaxation time. r²SCAN can close a real gap. HSE06 gives these bands no gap.", "The bands have an overlap of 0.30 eV, against an overlap of 0.31 eV without spin–orbit coupling. A narrow gap or an overlap can change much with the method, and these results with it.", "Within 0.3 eV of their bottom, the conduction bands have minima at A (one valley), at L (3 valleys, 0.14 eV higher), at a point near k = (0.18, 0.17, 0.17) (6 valleys, 0.20 eV higher) and at a point near k = (0.67, −0.33, 0.15) (2 valleys, 0.24 eV higher). Here k is in the reciprocal axes of the conventional cell. Valleys with a barrier of under 15 meV between them count as one.", "If the real crystal has a gap, even HSE06 may leave it too narrow or closed, since the structure was relaxed without one, which can move the bonds that set it.", "The undoped values hang on the overlap, and the coefficient above all on the assumption that electrons and holes have the same relaxation time.", "The highest power factor is sought among the dopings of 10¹⁷ to 10²¹ per cm³ that give the coefficient the carriers' own sign, and leave the Fermi level within 0.5 eV of the overlap. At 300 and 600 K it is still rising at one of those limits. At 900 K there is no such doping. At 300 and 600 K its coefficient is under 100 μV/K in size, so the carriers' own conduction of heat would leave a poor thermoelectric.", "The remaining notes are on the crystal's structure and ground state.", "By the formula's charges, its Bi has a partly filled s shell, so in the real crystal those ions may split into two valences and open a gap. In our tests BaBiO₃, SrBiO₃ and BiO₂ were metals with one Bi site, but had gaps in lower forms with two."]}, "run_times": {"this_property": ["r²SCAN+SOC single point with band energies, 4 runs (18 atoms, 324 k-points): from 30 s (bands at 35 k-points) to 2.7 min (bands at 256 k-points) on 16 vCPUs (Intel Xeon), summing to 6.2 min.", "BoltzTraP2, band interpolation and Boltzmann transport (18 atoms, 6 bands, 715 irreducible k-points): 16 s on 4 vCPUs (AMD EPYC).", "BoltzTraP2, band interpolation and search for valleys (18 atoms, 6 bands, 715 irreducible k-points): 14 s on 4 vCPUs (AMD EPYC).", "Together these used 1.7 vCPU-hours."]}}